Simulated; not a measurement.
{"formula": "Ba2CoPdN", "space_group": "P4/mmm", "property": "orbital make-up of the electronic states", "method": {"name": "r²SCAN, with Löwdin's projections of the states", "program": "our DFT code", "known_error": "In our tests on 61 crystals, our DFT code and VASP agreed within 0.05 eV on a centre and 1 point on a share nine times in ten, but another choice of orbitals often changes a share by 10 to 60% of itself, and typically moves a centre by 0.1 eV, or by 0.3 for an early metal's d and 0.7 for a metal's p."}, "notes": ["Our DFT code projects the states on free atoms' orbitals, made orthogonal by Löwdin's method, and our own script averages over energy, so counts and shares are approximate.", "A shell's centre is the mean energy of the middle 80% of its filled states, over all its element's atoms, and its marks are the means around their 10% and 90% points. Its count includes its share of the bonds, so a formally empty shell has one too.", "What a shell has below the lowest energy that is counted, as in the 2s bands of N, O and F, is left out, so its count can be short.", "Energies are from the Fermi level, and states are counted down to −12 eV, or −17 for Ba 5p. A shell may have gaps between its marks, so its centre is a mean and needn't be a level. Weight in a distant band can pull a mark far out, and the centre too.", "Densities of states are of both spins, and are converged to about 5%, except beside narrow peaks and in dips. Those at the Fermi level are averaged over about 0.1 eV, so beside a steep edge they take in its tail.", "The rest of the states lies in shells that aren't named, such as most elements' outer s, or in no orbital, as between the atoms. Most metals' empty p shells aren't projected on, so their neighbours' counts and shares take in part of that weight.", "The empty d shell of Ba is projected on for the shares, and not for the counts.", "The d shell of Ba is wide enough to take in part of the neighbours' states, so its weight at the Fermi level can be too high.", "These states are calculated without spin–orbit coupling, which would split Ba 5p.", "The remaining notes are on the crystal's structure and ground state.", "r²SCAN can give a metal moments that are too large, or that the real one lacks, and can choose the wrong order."], "values": {"filled_shells": {"Ba 5p": {"electrons_per_atom": 6.0, "centre_eV": -13.41, "lower_mark_eV": -14.3, "upper_mark_eV": -12.8}, "Co 3d": {"electrons_per_atom": 7.6, "centre_eV": -2.01, "lower_mark_eV": -4.6, "upper_mark_eV": -0.6}, "Pd 4d": {"electrons_per_atom": 9.7, "centre_eV": -2.11, "lower_mark_eV": -2.5, "upper_mark_eV": -1.6}, "N 2p": {"electrons_per_atom": 4.5, "centre_eV": -3.5, "lower_mark_eV": -5.7, "upper_mark_eV": -1.4}}, "states_at_the_fermi_level_per_eV_per_atom": 0.29, "mean_states_per_eV_per_atom_in_ranges_from_the_fermi_level": {"−1.5 to 0 eV": 0.71, "−0.3 to 0 eV": 0.33, "0 to 0.3 eV": 0.15, "0 to 1.5 eV": 0.4}, "shares_at_the_fermi_level_percent": {"Ba 5d": 40, "Co 3d": 27, "Pd 4d": 18, "the rest": 15}, "states_at_the_fermi_level_per_eV_per_atom_of_its_element": {"Ba 5d": 0.28, "Co 3d": 0.39, "Pd 4d": 0.26, "N 2p": 0.004}}, "structure": {"cell": {"a": 5.721, "c": 3.559}, "sites": [["Ba", "2e", 0, 0.5, 0.5], ["Co", "1a", 0, 0, 0], ["Pd", "1c", 0.5, 0.5, 0], ["N", "1b", 0, 0, 0.5]], "relaxed_in": "r²SCAN", "starting_structure": "a calculated one from the Alexandria database"}, "ground_state": {"method": "r²SCAN", "program": "our DFT code", "energy_above_hull_meV_per_atom": 60, "magnetic_order": "antiferromagnetic"}, "notes_on_the_results": {"notes": ["Within 1.5 eV of the Fermi level the density of states, per eV and atom and averaged over about 0.1 eV, is highest (1.31) at −0.65 eV. It stays above half of that from −0.78 to −0.53 eV. Within 1.5 eV of the Fermi level it is lowest (0.13) at +0.20 eV."]}, "run_times": {"this_property": ["Our DFT code, r²SCAN single point with density of states, 2 runs (10 atoms, 6×6×6 k-mesh, 1,452-point k-mesh for the density of states, spin-polarised): 44 to 48 s each on 16 vCPUs (AMD EPYC).", "Of these, the runs added for the analysis of the shells (methods run: r²SCAN) used 12 vCPU-minutes.", "Of these, the runs added for the analysis of the Fermi level (methods run: r²SCAN) used 13 vCPU-minutes.", "A calculation may also rest on runs that weren't added for it."]}}